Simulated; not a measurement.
{"formula": "Y2MgAl2", "space_group": "Cmmm", "property": "orbital make-up of the electronic states", "method": {"name": "r²SCAN, with Löwdin's projections of the states", "program": "our DFT code", "known_error": "In our tests on 61 crystals, our DFT code and VASP agreed within 0.05 eV on a centre and 1 point on a share nine times in ten, but another choice of orbitals often changes a share by 10 to 60% of itself, and typically moves a centre by 0.1 eV, or by 0.3 for an early metal's d and 0.7 for a metal's p."}, "notes": ["Our DFT code projects the states on free atoms' orbitals, made orthogonal by Löwdin's method, and our own script averages over energy, so counts and shares are approximate.", "A shell's centre is the mean energy of the middle 80% of its filled states, over all its element's atoms, and its marks are the means around their 10% and 90% points. Its count includes its share of the bonds, so a formally empty shell has one too.", "Energies are from the Fermi level, and states are counted down to −17 eV. A shell may have gaps between its marks, so its centre is a mean and needn't be a level. Weight in a distant band can pull a mark far out, and the centre too.", "Densities of states are of both spins, and are converged to about 5%, except beside narrow peaks and in dips. Those at the Fermi level are averaged over about 0.1 eV, so beside a steep edge they take in its tail.", "The rest of the states lies in shells that aren't named, such as most elements' outer s, or in no orbital, as between the atoms. Most metals' empty p shells aren't projected on, so their neighbours' counts and shares take in part of that weight.", "The d shell of Y is wide enough to take in part of the neighbours' states, so its weight in the filled states and at the Fermi level can be too high."], "values": {"filled_shells": {"Y 4d": {"electrons_per_atom": 2.3, "centre_eV": -1.36, "lower_mark_eV": -4.3, "upper_mark_eV": -0.2}, "Al 3p": {"electrons_per_atom": 2.4, "centre_eV": -2.25, "lower_mark_eV": -5.3, "upper_mark_eV": -0.5}}, "states_at_the_fermi_level_per_eV_per_atom": 0.7, "mean_states_per_eV_per_atom_in_ranges_from_the_fermi_level": {"−1.5 to 0 eV": 0.72, "−0.3 to 0 eV": 0.8, "0 to 0.3 eV": 0.54, "0 to 1.5 eV": 0.54}, "shares_at_the_fermi_level_percent": {"Y 4d": 69, "Al 3p": 18, "the rest": 13}, "states_at_the_fermi_level_per_eV_per_atom_of_its_element": {"Y 4d": 1.21, "Al 3p": 0.32}}, "structure": {"cell": {"a": 4.433, "b": 14.953, "c": 3.625}, "sites": [["Y", "4i", 0, 0.1247, 0], ["Mg", "2c", 0.5, 0, 0.5], ["Al", "4j", 0, 0.2974, 0.5]], "relaxed_in": "r²SCAN", "starting_structure": "a calculated one from the Alexandria database"}, "ground_state": {"method": "r²SCAN", "program": "our DFT code", "energy_above_hull_meV_per_atom": 19, "magnetic_order": "none"}, "notes_on_the_results": {"notes": ["Within 1.5 eV of the Fermi level the density of states, per eV and atom and averaged over about 0.1 eV, is highest (0.98) at +1.30 eV. Within 1.5 eV of the Fermi level it is lowest (0.24) at +0.50 eV."]}, "run_times": {"this_property": ["Our DFT code, r²SCAN single point with density of states (5 atoms, 640 k-points, 4,608-point k-mesh for the density of states): 14 s on 16 vCPUs (AMD EPYC)."]}}